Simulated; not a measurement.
{"formula": "Y2Nb3Ge4", "space_group": "P2_1/c", "property": "relaxed structure and formation energy", "method": {"name": "r²SCAN", "program": "dft", "known_error": "On alloys and other crystals with few anions or none in our tests, it missed measured formation enthalpies by 0.05 eV per atom and volumes by 1.5% on average. Its competing phases and elements may have used any of our builds. Put on one zero, their energies agreed within 0.13 meV per atom in nine of ten, but about one magnetic run in fifty ended in another state."}, "notes": ["A learned potential took the relaxation's first steps, and DFT finished it. No distortion of lower symmetry was looked for, except any that an order of spins or orbitals brings, so the crystal may be unstable against one.", "The hull is built from a list of measured and predicted phases of these elements, in the same method. Most of those were relaxed by a learned potential and then loosely by DFT, which in a few left the potential's cell as it was.", "In our tests the cohesive energies of 22 transition metals missed by 0.4 eV per atom on average, and a compound carries its elements' errors in proportion.", "The states at the Fermi level are averaged over about 0.1 eV.", "A label such as Nb1 counts that element's sites, in the structure's order.", "The formation energy is relative to hcp Y (ferromagnetic in r²SCAN, unlike the real metal; the moments lower that metal by about 40 meV per Y atom), bcc Nb and diamond Ge."], "structure": {"cell": {"a": 7.162, "b": 7.159, "c": 7.021, "beta": 109.41}, "sites": [["Y", "4e", 0.3123, 0.1715, 0.44], ["Nb", "2a", 0, 0, 0], ["Nb", "4e", 0.2435, 0.6754, 0.2535], ["Ge", "4e", 0.0077, 0.1303, 0.6332], ["Ge", "4e", 0.4154, 0.5382, 0.6417]], "relaxed_in": "r²SCAN", "before_relaxation": {"source": "a calculated one from the Alexandria database", "space_group": "P2_1/c", "cell": {"a": 7.189, "b": 7.189, "c": 7.054, "beta": 109.4}, "sites": [["Y", "4e", 0.3126, 0.1713, 0.4409], ["Nb", "2a", 0, 0, 0], ["Nb", "4e", 0.2443, 0.6747, 0.2533], ["Ge", "4e", 0.0083, 0.131, 0.634], ["Ge", "4e", 0.4152, 0.5377, 0.6422]]}}, "values": {"formation_energy_eV_per_atom": -0.808, "energy_above_hull_meV_per_atom": 10, "cohesive_energy_eV_per_atom": 5.59, "band_gap_eV": 0.0, "states_at_fermi_level_per_eV_per_atom": 0.47, "unenhanced_sommerfeld_coefficient_mJ_per_K2_per_mol_of_atoms": 1.11, "density_g_per_cm3": 7.31, "volume_Å3_per_atom": 18.86, "magnetic_order": "none", "dimensions_of_bonding": 3, "is_polar": false, "nearest_neighbours_Å": {"Nb–Ge": 2.6, "Y–Ge": 2.87}, "neighbours": {"Y": "7 Ge at 2.87 to 3.09 Å, 4 Nb at 3.37 to 3.46 Å and 3 Y (1 at 3.53 and 2 at 3.69 Å)", "Nb1": "6 Ge (2 at 2.76, 2 at 2.80 and 2 at 2.82 Å), 4 Nb (2 at 3.09 and 2 at 3.10 Å) and 4 Y (2 at 3.37 and 2 at 3.39 Å)", "Nb2": "6 Ge at 2.60 to 2.77 Å, 2 Nb at 3.09 and 3.10 Å and 2 Y at 3.38 and 3.46 Å", "Ge1": "5 Nb at 2.60 to 2.80 Å, 1 Ge at 2.62 Å and 3 Y (1 at 2.88, 1 at 2.94 and 1 at 3.07 Å)", "Ge2": "4 Nb (1 at 2.64, 2 at 2.77 and 1 at 2.82 Å), 1 Ge at 2.71 Å and 4 Y at 2.87 to 3.09 Å"}, "lowest_mixture_of_other_formulas": [{"formula": "Nb5Ge3", "space_group": "I4/mcm", "share_of_atoms": 0.533, "formation_energy_eV_per_atom": -0.555, "structure_is_from": "Alexandria"}, {"formula": "YGe", "space_group": "Cmcm", "share_of_atoms": 0.356, "formation_energy_eV_per_atom": -0.977, "structure_is_from": "the Materials Project"}, {"formula": "Y2Ge3", "space_group": "Fmmm", "share_of_atoms": 0.111, "formation_energy_eV_per_atom": -0.826, "structure_is_from": "our own calculations"}], "energy_above_that_mixture_meV_per_atom": -73}, "notes_on_the_results": {"notes": ["The crystal lies 10 meV per atom above another structure of this formula, one from the Materials Project in space group Pnma. That structure has a formation energy of −0.819 eV per atom and 18.9 Å³ per atom, and is listed with 36 atoms in its primitive cell. On its own mesh of k-points, that structure's gap is zero in r²SCAN. The Materials Project or the COD lists a sample in that space group.", "No lower state came from starting with parallel or opposed spins."]}, "run_times": {"relaxation_and_ground_state": ["The learned potential PET-MAD, first guess at the structure, which DFT may not use (18 atoms): 13 s on 4 vCPUs (Intel Xeon).", "r²SCAN single point (18 atoms, 36 k-points, spin-polarised): 44 s on 4 vCPUs (Intel Xeon).", "r²SCAN single point, 12 runs: from 8 s (18 atoms, 120 k-points, light settings) to 41 s (18 atoms, 96 k-points, spin-polarised, light settings) on 16 vCPUs, summing to 3.4 min.", "r²SCAN relaxation (18 atoms, 126 k-points, 5 steps): 20 s on 16 vCPUs (Intel Xeon).", "r²SCAN single point with band energies (18 atoms, 150 k-points, bands at 220 k-points): 16 s on 16 vCPUs (AMD EPYC).", "Together these used 68 vCPU-minutes."]}}